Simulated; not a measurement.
{"material": "amorphous Si₆₈H₁₄O₁₀N₈ at 2.371 g/cm³", "nominal_atomic_percent": {"H": 14.0, "N": 8.0, "O": 10.0, "Si": 68.0}, "how_its_cells_were_made": "Learned potentials (NEPs) cooled 6 melts of about 110 atoms (starting temperature 2600 to 3400 K) at 5.7 to 480 K/ps, at the stated density. Of several coolings of each, the amorphous one of lowest energy was annealed by the learned potential PET-MAD. The amorphous ones were 5 from NEP89 and 1 from the NEP fitted to PBEsol. VASP, in r²SCAN+rVV10 without spin, then relaxed each glass's atoms at 0 K. Springs hindered gas molecules from forming while it was hot, and O from bonding to C or H. The density is an input. So fast a quench leaves far more dangling bonds than a real film has, and the composition may really crystallise or unmix.", "cell": "Number 2 of 6. One cell's values scatter about the glass's.", "atoms_in_the_cell": {"H": 15, "N": 9, "O": 11, "Si": 74}, "structure": {"method": "A learned potential's quench, last relaxed in r²SCAN+rVV10 by our DFT code.", "cubic_cell_side_angstrom": 11.882, "positions_angstrom": {"H": [[5.42, 3.02, 11.65], [11.76, 6.52, 6.34], [1.76, 6.65, 0.67], [6.47, 4.29, 7.7], [5.79, 2.05, 7.64], [0.4, 4.35, 11.84], [0.8, 10.72, 5.09], [4.06, 3.1, 1.77], [11.65, 10.59, 3.11], [3.21, 3.5, 8.69], [4.61, 5.4, 9.22], [5.44, 6.63, 7.13], [4.21, 1.12, 2.22], [8.31, 2.61, 7.41], [6.08, 4.94, 0.94]], "N": [[9.72, 3.22, 10.51], [2.21, 11.77, 0.36], [2.31, 5.18, 10.46], [3.23, 11.42, 4.65], [2.41, 2.7, 11.67], [10.71, 5.56, 8.98], [0.37, 3.15, 9.54], [1.92, 0.96, 9.72], [11.67, 1.27, 11.48]], "O": [[3.99, 2.09, 4.46], [5.55, 6.31, 3.97], [5.99, 3.8, 4.6], [2.6, 5.81, 7.78], [7.65, 5.11, 3.0], [3.66, 4.65, 3.63], [3.42, 7.23, 2.67], [3.29, 6.63, 5.29], [1.38, 4.93, 5.59], [7.54, 5.77, 5.56], [3.86, 4.18, 6.15]], "Si": [[8.54, 0.79, 0.52], [9.44, 8.33, 8.4], [6.62, 3.64, 0.43], [7.34, 1.03, 10.38], [8.44, 11.54, 4.64], [2.77, 5.4, 6.24], [7.97, 3.29, 10.41], [8.25, 6.44, 2.19], [5.64, 0.7, 7.0], [0.63, 3.59, 5.04], [2.88, 1.12, 11.15], [5.87, 7.8, 8.0], [3.15, 8.75, 10.56], [7.25, 4.81, 8.86], [8.99, 9.44, 3.87], [0.89, 8.8, 10.04], [2.75, 3.58, 1.28], [10.89, 11.79, 8.41], [6.71, 5.23, 4.31], [10.64, 6.18, 1.94], [5.58, 0.58, 2.01], [11.48, 9.73, 0.08], [10.26, 7.28, 11.77], [2.99, 10.21, 0.62], [9.57, 8.35, 5.92], [6.37, 6.59, 10.04], [10.74, 3.78, 1.83], [7.14, 9.1, 6.48], [5.7, 9.28, 4.6], [10.3, 2.29, 0.01], [0.48, 0.01, 0.61], [8.14, 8.81, 11.6], [7.36, 2.11, 2.04], [3.94, 6.26, 3.84], [1.56, 0.07, 4.69], [3.22, 4.94, 9.04], [10.93, 1.13, 6.46], [4.65, 7.2, 11.56], [6.28, 11.43, 3.87], [9.75, 2.97, 7.21], [10.92, 9.45, 2.48], [7.64, 11.38, 6.85], [8.62, 11.54, 8.98], [4.38, 3.62, 4.71], [0.34, 0.79, 2.84], [5.06, 0.24, 10.49], [0.27, 1.41, 9.81], [4.56, 0.6, 4.95], [10.7, 3.85, 9.2], [6.13, 8.71, 0.84], [9.16, 6.01, 8.19], [3.85, 9.01, 8.27], [2.25, 0.29, 8.18], [10.15, 4.09, 5.22], [1.34, 3.8, 10.82], [7.7, 9.47, 9.43], [8.14, 6.36, 11.7], [3.3, 9.67, 4.7], [0.08, 7.82, 5.62], [4.38, 11.29, 8.4], [2.85, 5.75, 0.18], [1.29, 1.66, 6.35], [9.23, 2.9, 3.41], [5.23, 10.79, 0.49], [2.41, 8.61, 2.68], [10.27, 0.98, 4.17], [0.25, 7.59, 3.24], [0.82, 10.31, 8.18], [7.1, 8.4, 2.94], [0.91, 3.09, 2.73], [9.37, 10.46, 0.75], [11.11, 7.17, 9.63], [1.97, 8.99, 6.61], [9.16, 6.06, 5.88]]}}, "density": {"method": "It's an input.", "g_per_cm3": 2.37}, "pressure": {"method": "The static pressure at that density, in r²SCAN+rVV10 by our DFT code.", "known_error": "It was within 1.5 GPa of VASP's in 19 films. It depends on the quench, and isn't a prediction of a deposited film's stress.", "gpa": 1.7}, "thermal_conductivity": {"method": "Calculated by the harmonic theory of Allen and Feldman, in r²SCAN+rVV10 without spin, by our plane-wave PAW DFT code. That relaxed the cell's atoms again at its volume, to 0.003 eV/Å, and found its force constants by perturbation theory, at 500 eV and the k-point (¼, ¼, ¼). They were interpolated to 4×4×4 wavevectors. The long-ranged forces of the Born charges are left out in this cell, and the levels there are smeared by 0.05 eV. A mode's diffusivity sums its couplings to the others by the heat flux, and we gave that sum's delta function a Gaussian's standard deviation of 1.2 meV, which is four spacings of the lower half of the modes. The modes have Bose–Einstein statistics, and the structure is frozen at every temperature. Anharmonicity, the long free paths of sound waves, any electrons' heat and a film's interfaces are left out.", "known_error": "It failed its check, and can read far too low. For 17 films of silicon nitride, silicon and carbon at room temperature, it gave a median 0.7 of the measured value, and 0.4 to 1.0 for eight in ten. It told them apart no better than one constant does. Hydrogenated silicon came out at a third of the measured value, and a bulk diamond-like carbon at under a tenth. Three carbon films read 0.8 to 1.5 at room temperature, and 0.4 to 0.9 at 100 K.", "at_300_k_w_per_m_k": 0.615, "along_x_y_and_z_at_300_k_w_per_m_k": [0.648, 0.592, 0.606], "by_temperature_w_per_m_k": {"100 K": 0.366, "150 K": 0.48, "200 K": 0.548, "250 K": 0.589, "300 K": 0.615, "400 K": 0.646, "500 K": 0.661, "600 K": 0.67}, "notes_on_the_results": {"cautions": ["Its response to a field was very uneven, or off by over 10% by the program's estimate, so it was run again without the field."]}}, "run_times": ["r²SCAN+rVV10 relaxation, perturbation theory with a field and Allen–Feldman sums in our DFT code (109 atoms): 859 s on 16 vCPUs (AMD EPYC).", "r²SCAN+rVV10 relaxation, perturbation theory and Allen–Feldman sums in our DFT code (109 atoms): 799 s on 16 vCPUs (AMD EPYC)."]}